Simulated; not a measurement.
{"formula": "ZrSe3", "space_group": "P2_1/m", "property": "core-level binding energy in X-ray photoemission", "of": {"line": "Zr 3d5/2"}, "method": {"name": "HSE06 without the valence electrons' spin–orbit coupling, with a core electron taken out of one atom in a supercell of 32 atoms, and the valence electrons relaxed (ΔSCF)", "program": "dft", "known_error": "In our tests without moments, this calculation in HSE06 put 15 measured lines of elements past Ti too low by 0.4 to 2.8 eV, so only differences between one element's crystals should be set against measurements."}, "notes": ["The hole leaves the supercell charged. The DFT code adds 0.24 eV for its periodic images, with the electrons' permittivity of 6.4 to 11.2 that it gives in r²SCAN.", "Counted from the valence band's top, an energy tells as much of that top as of the atom's charge, and a spectrum that is counted from the Fermi level would lie higher.", "The energies are the calculation's own, with no measured line to set their scale. In the supercell, the DFT code's search for a lower state of the electrons was off. Satellites, vibrations and surfaces are left out."], "caution": "The crystal's structure or ground state is in some doubt; see the notes after the results.", "values": {"binding_energy_from_the_valence_band_top_eV": 178.95, "counted_from": "the valence band's top"}, "structure": {"cell": {"a": 5.438, "b": 3.762, "c": 9.494, "beta": 97.56}, "sites": [["Zr", "2e", 0.2144, 0.25, 0.3435], ["Se", "2e", 0.0445, 0.25, 0.8267], ["Se", "2e", 0.6141, 0.25, 0.8326], ["Se", "2e", 0.737, 0.25, 0.4456]], "relaxed_in": "r²SCAN+rVV10", "starting_structure": "a measured one from the Crystallography Open Database"}, "ground_state": {"method": "r²SCAN+rVV10", "program": "dft", "energy_above_hull_meV_per_atom": 0, "magnetic_order": "none"}, "notes_on_the_results": {"notes": ["The same calculation in plain r²SCAN gives 180.43 eV. Part of that difference is the core's own, and alike in all of the element's crystals.", "The remaining notes are on the crystal's structure and ground state.", "At its size, the gap in r²SCAN+rVV10 is typically 20 to 40% too narrow, by our tests, and can be under half the real one."]}, "run_times": {"this_property": ["HSE06 single point (8 atoms, 48 k-points): 38 s on 16 vCPUs (AMD EPYC).", "r²SCAN DFPT permittivity and Born charges with their ground state (8 atoms, 168 k-points, 840-point k-mesh for the field's response in a reduced basis): 7.8 min on 16 vCPUs (AMD EPYC).", "pydefect, image-charge correction: 2 s on 4 vCPUs (AMD EPYC).", "HSE06 ΔSCF core-level binding energy from a ground state and a spin-polarised core-hole run (32 atoms, 12 k-points): 8.1 min on 32 vCPUs (AMD EPYC).", "r²SCAN+rVV10 single point (8 atoms, 48 k-points): 13 s on 4 vCPUs (Intel Xeon).", "r²SCAN single point (8 atoms, 48 k-points): 3 s on 4 vCPUs (AMD EPYC).", "r²SCAN ΔSCF core-level binding energy from a ground state and a spin-polarised core-hole run (32 atoms, 12 k-points): 68 s on 16 vCPUs (AMD EPYC).", "Together these used 6.9 vCPU-hours."]}}